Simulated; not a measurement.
{"property": "binding of a point defect to a dislocation", "host": "ZnO", "host_structure": "wurtzite", "dislocation": "threading edge (a-type) dislocation", "burgers_vector": "1/3⟨11-20⟩, 3.24 Å long", "line": "[0001]", "glide_plane": "{1-100}", "form": "8 ring (rings as seen along the line)", "defect": "Sb in place of O", "series": ["Substitutes for O, and its vacancy, at the threading edge (a-type) dislocation (8 ring) in ZnO, by defect", "Sb in place of O at the dislocations of ZnO, by dislocation"], "definition": "The defect's energy in the perfect crystal less that at its best place found at the core, each over the same cell without it, so that a positive value means attraction. The defect is defined by the atoms added and removed, and may take any shape. The main value has the Fermi level at the middle of each method's own gap, and on each side the charge that HSE06 makes stable there, among those found. The cores' own bands keep their filling. The guest has left its site and is bonded to three or more O, as when it changes places with a neighbour, both at the core and in the perfect crystal. No start had the guest and that neighbour far apart, which may be lower still.", "cell": "A periodic cell of 680 atoms, 10.4 Å long along the line, has two straight dislocations of opposite sign. Each lies 18 Å from the nearest other, and the cell was strained to cancel its mean stress, except along the line. One dislocation takes the defect.", "method": "Plane-wave PAW DFT in our DFT code, at 0 K, with no vibrations or spin–orbit coupling. Every run has a cutoff of 330 eV (the middle of its fade, and below the program's default for many elements) and Gaussian smearing of 0.01 eV. r²SCAN relaxed the structures, at its own lattice. The values in HSE06 and a dielectric-dependent r²SCAN hybrid (23.0% exact exchange, which is 1/ε∞ in r²SCAN) are single points on those. Each supercell's energy follows our DFT code's search for lower electronic states, magnetic ones included. The reference is a perfect supercell of 672 atoms with the same length along the line. Forces are under 0.02 eV/Å, at the k-point (¼, ¼, ¼). Charged cells have Kumagai and Oba's correction, with r²SCAN's static permittivity (a mean of 9.1), and the two cells are aligned by the potential at the atoms farthest from the cores. A charge counts only where our own test finds its carriers bound to the defect, and not spread through the cell or along a core. A carrier that only a hybrid's own relaxation would trap is missed.", "search": "At the core the learned potential PET-MAD made 62 relaxations, from unlike sites and from random leaps. At each charge of the main search another learned potential relaxed 42 starts. DFT relaxed 45 structures: the lowest of those and some sites picked for their strain or bonding, and at other charges its own lowest, and some in which the guest had changed places with a neighbour, on selected bonds only. The perfect crystal was searched likewise, with 24 in DFT, some from such a change of places.", "known_errors": "This kind of calculation missed its small check against measurements. In Si, r²SCAN binds neutral O 44% and neutral B 90% more strongly than measured, and neutral Au 53% more weakly, though measurements average over sites. A weaker check of sites, mostly against images of nitride alloys, passed with 9 of 10: in eight cases in GaN, AlN and diamond (four from one experiment) r²SCAN puts the solute on the observed side of the core, as its size alone would, and in GaN it picks the dislocation that gathers more Al, but not the one that gathers more Mg. Binding energies in other hosts, and the charge levels, are unchecked. In 15 repeats, a cell with 1.8 times the atoms changed r²SCAN's binding by 0.025 eV (3%) on average, and by up to 0.08 eV (20%) for a charged dopant in GaAs. In 5, a longer line changed it by 0.016 eV (1%) on average. In 29 random cases, two searches from different seeds, one twice as wide and neither with exchanges of atoms, gave main values within 0.05 eV in 25. For a vacancy and an interstitial in SiC they differed by 0.6 and 0.7 eV (19 and 66%). In 6 cases the energy at some charge differed by over 0.1 eV, so the other charges and the levels are less sure. On 67 bindings in 14 semiconductors, r²SCAN in VASP differed by 0.024 eV (2%) on average, and at most by 0.18 eV (43%), for Cu in InP. That leaves out five in which VASP ended in another spin state, and those in which it gave no value. In 58 tests of r²SCAN, PBEsol and RPBE on small cells, these settings gave forces within 0.5% of those at 600 eV with the default cores.", "doubts": ["Some of these results are doubtful; see the notes after them."], "charge": {"at_the_core": 3, "in_the_perfect_crystal": 5}, "binding_energy_eV": {"r²SCAN": 3.97, "HSE06": 3.77, "dielectric-dependent r²SCAN hybrid": 4.08}, "agreement": "All find attraction. They span 0.31 eV, or 8% of their mean size.", "by_charge": {"+5": {"r²SCAN at the core": "3 O at 1.94–1.98 Å, 0.0 μB, and metastable, as freeing carriers to a band gains 0.42 eV", "r²SCAN in the perfect crystal": "3 O at 1.97–1.99 Å, 0.0 μB"}, "+3": {"r²SCAN at the core": "3 O at 1.94–2.01 Å, 0.0 μB", "r²SCAN in the perfect crystal": "3 O at 2.00–2.02 Å, 0.0 μB", "binding_eV": {"r²SCAN": 3.62, "HSE06": 3.89}}, "+2": {"r²SCAN at the core": "not calculated", "r²SCAN in the perfect crystal": "1 O + 3 Zn at 2.11–2.63 Å, 1.0 μB"}, "+1": {"r²SCAN at the core": "1 O + 2 Zn at 2.08–2.58 Å, 0.0 μB", "r²SCAN in the perfect crystal": "1 O + 4 Zn at 2.20–2.67 Å, 0.0 μB", "binding_eV": {"r²SCAN": 3.77}}, "0": {"r²SCAN at the core": "1 O + 4 Zn at 2.35–2.73 Å, 1.0 μB, and metastable, as freeing carriers to a band gains 0.34 eV", "r²SCAN in the perfect crystal": "4 Zn at 2.48–2.50 Å, 1.0 μB"}, "−1": {"r²SCAN at the core": "5 Zn at 2.51–2.67 Å, 0.0 μB, and metastable, as freeing carriers to a band gains 0.29 eV", "r²SCAN in the perfect crystal": "4 Zn at 2.44–2.46 Å, 0.0 μB, and metastable, as freeing carriers to a band gains 0.08 eV"}, "−2": {"r²SCAN at the core": "leaves electrons in a band", "r²SCAN in the perfect crystal": "not calculated"}}, "charge_levels": {"about": "Transitions between the charges that count, in eV above the perfect crystal's valence edge, so with no shallow, hydrogen-like ones. HSE06 has only the charges that r²SCAN makes stable, or nearly so, in or near its gap, at the core or in the crystal. The core's are given only within the window in which the clean core stays neutral, as judged by the clean array's bands and by opening or forming a bond to trap two carriers, with like trials of one.", "r²SCAN": {"crystal's_gap": 1.26, "in_the_perfect_crystal": {"+5/+3": 0.46, "+3/0": 0.85}, "window": [0.18, 1.19], "at_the_core": {"+3/+1": 0.83}, "binding_eV_with_the_Fermi_level_at_the_window's_ends": [3.07, 3.32]}, "HSE06": {"crystal's_gap": 2.54, "in_the_perfect_crystal": {"+5/+3": 1.33, "+3/0": 1.72, "0/−1": 2.22}, "window": [0.21, 2.45], "at_the_core": {"+5/+3": 0.61, "+3/+1": 1.65, "+1/−1": 2.31}, "binding_eV_with_the_Fermi_level_at_the_window's_ends": [2.45, 3.32]}}, "by_place": {"about": "r²SCAN's binding at each unlike place that it relaxed, with the charge −1 there and in the perfect crystal. It leaves out 7 where the defect didn't hold that charge or the other dislocation changed, which may be lower. Where the guest has left its site, x and y are its own, and the volume is that site's.", "columns": ["x from the core's middle (Å)", "y", "the clean site's volume (% over the crystal's)", "nearest atoms", "binding (eV)"], "rows": [[1.5, 1.9, 8.7, "5 Zn at 2.51–2.67 Å", 3.03], [13.5, 3.1, 0.0, "4 Zn at 2.45–2.47 Å", 0.13, "between the dislocations"]]}, "structures_in_r²SCAN": {"about": "Of the main states. Atoms are given in Å from the guest, with z along the line, and at the core y normal to {1-100}. The crystal's nearest neighbours are 1.97 Å apart. A Löwdin charge depends on its basis, and suits only a comparison of the two places.", "clean_core": {"period_ang": 5.21, "in_5.21_ang_of_line": {"rings_of_3_4_5_or_7_atoms": {}, "atoms_without_their_four_usual_neighbours": {"O bonded to 3 Zn": 1, "Zn bonded to 3 O": 1}}, "shortest_and_longest_bonds_ang": {"Zn–O": [1.86, 2.1]}, "least_and_greatest_bond_angle_deg": [86, 135]}, "at_the_core": {"ang_from_the_core's_middle": 4.2, "side": "away from the extra half-plane (stretched)", "clean_site's_Voronoi_volume_percent_over_the_crystal's": 8.7, "clean_site's_neighbours": {"Zn": 4}, "electron's_potential_energy_at_the_clean_site_over_the_far_atoms'_eV": -0.08, "nearest_atoms": "3 O at 1.94–2.01 Å", "ang_off_its_site": 2.05, "host_atoms_that_moved_over_0.3_bonds": 4, "Lowdin_charge_e": 1.26, "moment_added_to_the_cell_muB": 0.0, "charge_correction_eV": 0.44, "shape": "The guest has left its site and is bonded to O, as when it changes places with a neighbour. The clean site is the one that it has left.", "atoms": ["Sb 0.00 0.00 0.00", "O 0.38 0.34 1.87", "O -0.07 1.92 -0.55", "O 1.85 -0.50 -0.60", "Zn -0.62 -2.97 0.36", "O 0.16 0.25 -3.32", "Zn 1.87 -0.54 -2.72", "Zn 2.00 -0.58 2.62", "Zn 2.34 -2.43 0.01", "Zn -0.08 2.10 -2.66", "Zn -0.08 2.16 2.62", "O -0.75 -2.52 2.19", "Zn -2.02 2.79 0.10", "Zn 1.67 3.02 0.07"]}, "in_the_perfect_crystal": {"nearest_atoms": "3 O at 1.97–1.99 Å", "ang_off_its_site": 1.65, "host_atoms_that_moved_over_0.3_bonds": 2, "Lowdin_charge_e": 1.29, "moment_added_to_the_cell_muB": 0.0, "charge_correction_eV": 1.2, "shape": "The guest has left its site and is bonded to O, as when it changes places with a neighbour.", "atoms": ["Sb 0.00 0.00 0.00", "O -1.81 -0.60 -0.50", "O -0.30 0.26 1.95", "O -0.17 1.91 -0.54", "O -0.28 0.22 -3.13", "Zn 1.43 -0.75 2.78", "Zn -1.95 -0.73 -2.60", "Zn -1.96 -2.69 0.08", "Zn 1.37 -3.03 0.20", "Zn -1.72 2.94 -0.09", "Zn -0.23 2.12 -2.66", "Zn 3.39 0.43 0.21", "Zn 1.40 -0.74 -3.04", "Zn -1.99 -0.76 2.72", "Zn 1.49 3.13 0.11", "Zn -0.33 2.21 2.69", "O 1.31 -2.54 2.06", "O -0.30 -3.47 -0.59"]}}, "notes_on_the_results": {"doubts": ["A point charge fits the far atoms' potentials poorly in the perfect crystal (a scatter of 0.06 V), so the correction is unsure.", "At the main charge, a state 0.21 eV lower in r²SCAN was set aside, as the other dislocation's bonds had changed in it.", "Atoms over two bonds from the defect moved by up to 4.2 Å, so the core has shifted or been rebuilt, or the guest has driven an atom off, and the value holds for one defect in each 10 Å of line."]}, "run_times": ["r²SCAN relaxation of the host alone in the dipole's cell, with a search for lower electronic states, in our DFT code (680 atoms): 58 s on one H100.", "a search of a defect's sites and shapes, with the learned potential PET-MAD, 2 runs (672 to 680 atoms): 325 to 397 s each on 16 vCPUs (AMD EPYC).", "r²SCAN relaxation of the defect in the dipole's cell, with a search for lower electronic states, in our DFT code, 45 runs (680 atoms): 40 to 116 s each on one H100.", "relaxations with a learned potential, and not DFT, 12 runs (672 to 680 atoms): 11 to 39 s each on one shared H100.", "r²SCAN relaxation of the host after the guest has left, in the dipole's cell, with a search for lower electronic states, in our DFT code, 9 runs (680 atoms): 46 to 82 s each on one H100.", "HSE06 single point of the defect in the dipole's cell, with a search for lower electronic states, in our DFT code, 4 runs (680 atoms): 87 to 97 s each on one H100.", "HSE06 single point of the host alone in the dipole's cell, with a search for lower electronic states, in our DFT code (680 atoms): 89 s on one H100.", "r²SCAN relaxation of carriers that the clean core traps, in the dipole's cell, with a search for lower electronic states, in our DFT code, 9 runs (680 atoms): 41 to 124 s each on one H100.", "dielectric-dependent r²SCAN hybrid single point of the defect in the dipole's cell, with a search for lower electronic states, in our DFT code (680 atoms): 115 s on one H100.", "dielectric-dependent r²SCAN hybrid single point of the host alone in the dipole's cell, with a search for lower electronic states, in our DFT code (680 atoms): 114 s on one H100.", "r²SCAN relaxation of the host alone in the perfect supercell, with a search for lower electronic states, in our DFT code (672 atoms): 620 s on 32 vCPUs (AMD EPYC).", "r²SCAN relaxation of the defect in the perfect supercell, with a search for lower electronic states, in our DFT code, 24 runs (672 atoms): 39 to 117 s each on one H100.", "HSE06 single point of the defect in the perfect supercell, with a search for lower electronic states, in our DFT code, 4 runs (672 atoms): 84 to 104 s each on one H100.", "HSE06 single point of the host alone in the perfect supercell, with a search for lower electronic states, in our DFT code (672 atoms): 86 s on one H200.", "dielectric-dependent r²SCAN hybrid single point of the defect in the perfect supercell, with a search for lower electronic states, in our DFT code (672 atoms): 111 s on one H100.", "dielectric-dependent r²SCAN hybrid single point of the host alone in the perfect supercell, with a search for lower electronic states, in our DFT code (672 atoms): 106 s on one H200."]}